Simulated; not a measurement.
{"formula": "In3AlAs4", "space_group": "P-43m", "property": "a dopant's or impurity's charge states, levels and formation energy", "of": {"defect": "Sb on In's site"}, "series": ["Guests on In's site in In3AlAs4 (P-43m)", "Sb on In's site in different crystals"], "results": {"r²SCAN+rVV10": {"method": {"name": "r²SCAN+rVV10 supercell at one k-point, searched from several starting structures in PBEsol, corrected for its size, and set against HSE06's band edges, with the energies of the states that are stable or nearly so from a larger supercell of 96 atoms at four k-points", "program": "VASP 6.6.1 for the supercells and the alignment of the band edges, and our DFT code for the host's permittivities, gap in HSE06 and competing phases, with our own scripts for the search, the relaxations and the size correction", "known_error": "As it's run here, against 16 measured levels of s and p elements on a site (12 in Si or Ge), this method was 0.09 eV off on average, or 7% of the gap (34% at worst), where guessing mid-gap is 31% off. That passed our mark. It gave no value for 2 more. The tests of the method as it's run here weren't blind: the calculation, and our rules for which values count, were refined after results on those cases had been seen, though nothing was fitted to them. Formation energies were checked only for 8 interstitial 3d metals in Si, and were 0.43 eV (16%) from measured ones on average, and mostly too low.", "formation_energies": "They are VASP's, all lowered by 0.01 eV, which is our DFT code's difference from it on single points at a charge of +2, each with its own elements. That is because VASP's PAW files here are lighter."}, "values": {"host_band_gap_in_HSE06_eV": 1.04, "stable_charges": [2, 1, 0], "transition_levels": [{"charges": "+2/+1", "above_valence_band_eV": 0.61, "below_conduction_band_eV": 0.43}, {"charges": "+1/0", "above_valence_band_eV": 1.0, "below_conduction_band_eV": 0.04}], "formation_energy_with_fermi_level_at_valence_band_top_eV": {"+2": -0.06, "+1": 0.55, "0": 1.55, "-1": 3.27}, "formation_energy_with_fermi_level_in_mid_gap_eV": 0.98, "growth_for_these_energies": {"favours_the_defect": "most", "chemical_potentials_from_elements_at_0_K_eV": {"Sb": 0.0, "In": -0.7}, "in_equilibrium_with": ["the phases into which the crystal would decompose, in its place", "solid SbAs from the Materials Project", "solid InAs from the Materials Project"]}, "unpaired_electrons": {"+2": 0, "+1": 1, "0": 0}}, "bader_charges": {"method": "Bader's partition of r²SCAN+rVV10's density in our DFT code, on VASP's structures and spins, in units of e. They are usually much smaller than formal charges.", "by_the_cell's_charge": {"+2": {"guest": 0.61, "atom_that_it_replaces": 0.84, "nearest_neighbours": [{"element": "As", "count": 4, "mean_charge": -0.9, "in_the_perfect_crystal": -1.15}]}, "+1": {"guest": 0.61, "atom_that_it_replaces": 0.84, "nearest_neighbours": [{"element": "As", "count": 4, "mean_charge": -1.0, "in_the_perfect_crystal": -1.15}]}, "0": {"guest": 0.6, "atom_that_it_replaces": 0.84, "nearest_neighbours": [{"element": "As", "count": 4, "mean_charge": -1.1, "in_the_perfect_crystal": -1.15}]}}}, "second_code": {"method": "Our DFT code repeated the stable states in r²SCAN+rVV10 as single points on VASP's structures and spins, with its own PAW files and its own energies of the elements. It then searched each for a lower electronic state, with the spin free and the atoms held. The structures, the band edges, any change in a larger supercell and any hydrogen-like estimate are taken from the first calculation, so those aren't checked.", "levels_above_valence_band": {"(+2/+1)": {"VASP_eV": 0.61, "dft_eV": 0.62, "difference_as_percent_of_the_gap": 1.5}, "(+1/0)": {"VASP_eV": 1.0, "dft_eV": 1.01, "difference_as_percent_of_the_gap": 1.3}}, "formation_energy_from_the_elements_in_mid_gap": {"VASP_eV": 1.69, "dft_eV": 1.68, "difference_as_percent": -0.8}, "search_by_charge": {"+2": "It found no state more than 0.05 eV lower.", "+1": "It found no state more than 0.05 eV lower.", "0": "It found no state more than 0.05 eV lower."}}, "g0w0": {"method": "Our DFT code ran G₀W₀ from r²SCAN, without spin–orbit coupling, on the host's own cell, with a k-mesh of 3×3×3, and on the defect's closed shells, with the supercell's 48 sites and one k-point. A closed shell's quasiparticle gives the level with the atoms held, and our own code corrects that for the cell's size, taking its charge as a point. VASP's energy of the relaxation that follows is added where an electron leaves, and subtracted where one arrives. A level that takes several electrons at once is the mean of its steps. These levels weren't converged in the cell's size or checked against measurements, and a d or f level can depend strongly on the functional from which G₀W₀ starts.", "host's_gap_eV": 1.07, "levels": {"(+2/+1)": {"r²SCAN+rVV10's_level_as_percent_of_HSE06's_gap": 59, "G₀W₀'s_level_above_its_valence_band_eV": 0.74, "as_percent_of_its_gap": 69, "steps": [{"from_charge": 2, "to_charge": 1, "G₀W₀'s_level_with_the_atoms_held_eV": 0.99, "r²SCAN+rVV10's_relaxation_energy_eV": 0.2, "change_in_a_larger_supercell_eV": -0.04}]}, "(+1/0)": {"r²SCAN+rVV10's_level_as_percent_of_HSE06's_gap": 96, "G₀W₀'s_level_above_its_valence_band_eV": 1.05, "as_percent_of_its_gap": 98, "steps": [{"from_charge": 0, "to_charge": 1, "G₀W₀'s_level_with_the_atoms_held_eV": 0.93, "r²SCAN+rVV10's_relaxation_energy_eV": 0.14, "change_in_a_larger_supercell_eV": -0.02}]}}}}, "HSE06": {"method": {"name": "HSE06 supercell at one k-point, with the atoms relaxed from where r²SCAN+rVV10 left them after a search in PBEsol, and corrected for its size, with r²SCAN+rVV10's changes of energy in a larger supercell of 96 atoms at four k-points", "program": "Our DFT code, after the semilocal runs in VASP 6.6.1, with our own scripts for the search, the relaxations and the size correction", "known_error": "As it's run here, against 18 measured levels of s and p elements on a site (13 in Si or Ge), this method was 0.08 eV off on average, or 9% of the gap (36% at worst), and mostly too high, where guessing mid-gap is 32% off. That passed our mark. The tests of the method as it's run here weren't blind: the calculation, and our rules for which values count, were refined after results on those cases had been seen, though nothing was fitted to them."}, "values": {"host_band_gap_eV": 1.04, "stable_charges": [2, 1, 0], "further_charges_may_be_stable": true, "transition_levels": [{"charges": "+2/+1", "above_valence_band_eV": 0.73, "below_conduction_band_eV": 0.31}, {"charges": "+1/0", "above_valence_band_eV": null, "below_conduction_band_eV": null}], "capture_of_a_carrier": {"check_of_the_relaxation_energy": {"method": "r²SCAN+rVV10 in VASP, on its own structures, corrected for each cell's size", "in_the_first_supercell_at_one_k_point_eV": 0.16, "in_96_atoms_with_four_k_points_eV": 0.18}, "charge_before": 1, "captures": "hole", "zero_phonon_line_eV": 0.73, "relaxation_energy_eV": 0.2, "mean_phonon_energy_meV": 26, "huang_rhys_factor": 7.8, "classical_barrier_to_nonradiative_capture_eV": 0.35, "emission_peak_if_radiative_eV": 0.53, "emission_width_at_300_K_eV": 0.25}}}, "DD-RSH-CAM": {"method": {"name": "DD-RSH-CAM supercell at one k-point, with the atoms relaxed from where r²SCAN+rVV10 left them after a search in PBEsol, and corrected for its size, with r²SCAN+rVV10's changes of energy in a larger supercell of 96 atoms at four k-points", "program": "Our DFT code, after the semilocal runs in VASP 6.6.1, with our own scripts for the search, the relaxations and the size correction", "known_error": "As it's run here, against 16 measured levels of s and p elements on a site (13 in Si or Ge), this method was 0.10 eV off on average, or 10% of the gap (42% at worst), and mostly too high, where guessing mid-gap is 31% off. That passed our mark. It gave no value for 2 more. The tests of the method as it's run here weren't blind: the calculation, and our rules for which values count, were refined after results on those cases had been seen, though nothing was fitted to them."}, "values": {"host_band_gap_eV": 1.15, "stable_charges": [2, 1, 0], "transition_levels": [{"charges": "+2/+1", "above_valence_band_eV": 0.78, "below_conduction_band_eV": 0.38}, {"charges": "+1/0", "above_valence_band_eV": 1.11, "below_conduction_band_eV": 0.04}], "capture_of_a_carrier": {"check_of_the_relaxation_energy": {"method": "r²SCAN+rVV10 in VASP, on its own structures, corrected for each cell's size", "in_the_first_supercell_at_one_k_point_eV": 0.16, "in_96_atoms_with_four_k_points_eV": 0.18}, "charge_before": 1, "captures": "hole", "zero_phonon_line_eV": 0.78, "relaxation_energy_eV": 0.2, "mean_phonon_energy_meV": 25, "huang_rhys_factor": 7.7, "classical_barrier_to_nonradiative_capture_eV": 0.43, "emission_peak_if_radiative_eV": 0.58, "emission_width_at_300_K_eV": 0.25}}}}, "formation_energy_from_the_elements_in_mid_gap": {"about": "The guest comes from its element at 0 K, and any atom that it replaces returns to its own, so no compound limits their chemical potentials. The Fermi level is in the middle of HSE06's gap, and each method has its own lowest charge there. The elements have r²SCAN's structures and magnetic orders in each method, but for weak moments and moves worth under 0.05 eV, and any change that r²SCAN found in a larger supercell is added in each. Unless it's noted otherwise, the r²SCAN and rev-vdW-DF2 values are VASP's, shifted by our DFT code's difference from it on single points in r²SCAN. The HSE06 value comes from the same code and supercells as its levels, with no dispersion forces. The rev-vdW-DF2 value comes from single points in VASP on r²SCAN's structures and spins, at each charge within 0.5 eV of the lowest in r²SCAN. HSE06's and rev-vdW-DF2's formation energies haven't been checked against measurements.", "r²SCAN+rVV10": {"program": "VASP, shifted towards our DFT code", "charge": 2, "energy_eV": 1.68}, "HSE06": {"program": "our DFT code", "charge": 2, "energy_eV": 1.55, "by_charge_with_fermi_level_at_valence_band_top_eV": {"+2": 0.52, "+1": 1.25}}, "rev-vdW-DF2": {"program": "VASP, shifted towards our DFT code", "charge": 2, "energy_eV": 1.38}, "agreement": {"on_the_sign": "they agree", "spread_eV": 0.3, "spread_as_percent_of_the_mean_size": 20}}, "explaining_quantities": {"about": "These are for the first supercell, and the charges that came out stable, except those whose energy is only an estimate. Each functional relaxes from the last one's structure, and stops once it's predicted to gain under 8 meV more (16 in r²SCAN, after its first step), so distances may be a few hundredths of an Å off its own minimum, or still the last one's. One k-point can split bonds that should be equal, by as much as 6% for a soft centre in a narrow gap, and so a splitting of that size doesn't show a real distortion. A guest's move off its site may be false too. Orbitals are Kohn–Sham ones at the supercell's one k-point, which misses the band edges, and count from that functional's own valence-band top with no correction for the cell's charge, so they aren't transition levels. The nearest atoms needn't all be bonded.", "host_band_edges_on_r²SCAN+rVV10's_structure_with_the_mean_potentials_aligned": {"r²SCAN+rVV10": {"valence_band_top_eV": 0.0, "conduction_band_bottom_eV": 0.74}, "HSE06": {"valence_band_top_eV": -0.17, "conduction_band_bottom_eV": 0.87}}, "host_static_permittivity_in_r²SCAN_principal_values": [13.6, 13.6, 13.6], "r²SCAN+rVV10": {"moments_and_shares": "within VASP's atomic spheres", "nearest_atoms_of_the_replaced_atom_Å": {"As": [2.62, 2.62, 2.62, 2.63]}, "by_charge": {"+2": {"no_atom_moved_in_this_functional": true, "nearest_atoms_Å": {"As": [2.63, 2.63, 2.63, 2.63]}, "guest_off_its_site_Å": 0.0, "largest_move_of_a_host_atom_Å": 0.09, "the_cell's_moment_μB": 0, "highest_filled_orbital": {"eV": -0.57, "percent_on_the_guest": 0}, "lowest_empty_orbital": {"eV": 0.91, "percent_on_the_guest": 21}}, "+1": {"no_atom_moved_in_this_functional": true, "nearest_atoms_Å": {"As": [2.69, 2.7, 2.7, 2.7]}, "guest_off_its_site_Å": 0.0, "largest_move_of_a_host_atom_Å": 0.08, "the_cell's_moment_μB": 1, "moment_on_the_guest_μB": 0.08, "highest_filled_orbital": {"eV": 0.7, "percent_on_the_guest": 20}, "lowest_empty_orbital": {"eV": 1.07, "percent_on_the_guest": 19}}, "0": {"nearest_atoms_Å": {"As": [2.77, 2.78, 2.78, 2.79]}, "guest_off_its_site_Å": 0.01, "largest_move_of_a_host_atom_Å": 0.17, "the_cell's_moment_μB": 0, "highest_filled_orbital": {"eV": 0.86, "percent_on_the_guest": 18}, "lowest_empty_orbital": {"eV": 1.74, "percent_on_the_guest": 25}}}}, "HSE06": {"moments_and_shares": "Hirshfeld's and Voronoi's, in our DFT code", "nearest_atoms_of_the_replaced_atom_Å": {"As": [2.62, 2.62, 2.62, 2.63]}, "by_charge": {"+2": {"nearest_atoms_Å": {"As": [2.62, 2.62, 2.62, 2.62]}, "guest_off_its_site_Å": 0.01, "largest_move_of_a_host_atom_Å": 0.09, "the_cell's_moment_μB": 0, "highest_filled_orbital": {"eV": -0.62, "percent_on_the_guest": 0}, "lowest_empty_orbital": {"eV": 1.34, "percent_on_the_guest": 13}}, "+1": {"no_atom_moved_in_this_functional": true, "nearest_atoms_Å": {"As": [2.69, 2.7, 2.7, 2.7]}, "guest_off_its_site_Å": 0.0, "largest_move_of_a_host_atom_Å": 0.08, "the_cell's_moment_μB": 1, "moment_on_the_guest_μB": 0.08, "highest_filled_orbital": {"eV": 0.81, "percent_on_the_guest": 12}, "lowest_empty_orbital": {"eV": 1.43, "percent_on_the_guest": 12}}}}, "DD-RSH-CAM": {"moments_and_shares": "Hirshfeld's and Voronoi's, in our DFT code", "nearest_atoms_of_the_replaced_atom_Å": {"As": [2.62, 2.62, 2.62, 2.63]}, "by_charge": {"+2": {"nearest_atoms_Å": {"As": [2.62, 2.62, 2.62, 2.62]}, "guest_off_its_site_Å": 0.01, "largest_move_of_a_host_atom_Å": 0.08, "the_cell's_moment_μB": 0, "highest_filled_orbital": {"eV": -0.61, "percent_on_the_guest": 0}, "lowest_empty_orbital": {"eV": 1.42, "percent_on_the_guest": 13}}, "+1": {"no_atom_moved_in_this_functional": true, "nearest_atoms_Å": {"As": [2.69, 2.7, 2.7, 2.7]}, "guest_off_its_site_Å": 0.0, "largest_move_of_a_host_atom_Å": 0.08, "the_cell's_moment_μB": 1, "moment_on_the_guest_μB": 0.09, "highest_filled_orbital": {"eV": 0.83, "percent_on_the_guest": 12}, "lowest_empty_orbital": {"eV": 1.5, "percent_on_the_guest": 12}}, "0": {"nearest_atoms_Å": {"As": [2.75, 2.75, 2.76, 2.77]}, "guest_off_its_site_Å": 0.01, "largest_move_of_a_host_atom_Å": 0.15, "the_cell's_moment_μB": 0, "highest_filled_orbital": {"eV": 0.98, "percent_on_the_guest": 12}, "lowest_empty_orbital": {"eV": 2.12, "percent_on_the_guest": 20}}}}}, "structure": {"host": {"relaxed_in": "r²SCAN+rVV10", "relaxed_by": "our DFT code", "cell": {"a": 5.973}, "sites": [["In", "3c", 0, 0.5, 0.5], ["Al", "1a", 0, 0, 0], ["As", "4e", 0.2392, 0.2392, 0.2392]], "starting_structure": "an ordered model of a disordered alloy, made by putting other elements into a structure from the Materials Project or the Crystallography Open Database and relaxing it with the learned potential PET-OMat"}, "defect_in_r²SCAN+rVV10": {"supercell_vectors_Å": [[-5.973, -5.973, 5.973], [-5.973, 5.973, 5.973], [-5.973, 0.0, -11.945]], "the_16_nearest_atoms_from_the_guest_by_charge_Å": {"+2": [["As", -1.46, 1.54, -1.54], ["As", 1.46, 1.54, 1.54], ["As", -1.46, -1.54, 1.55], ["As", 1.47, -1.55, -1.54], ["Al", -0.07, -2.97, -2.98], ["Al", 0.07, -2.97, 2.97], ["Al", 0.05, 2.98, -2.99], ["Al", -0.04, 2.98, 2.99], ["In", -3.01, -2.99, -0.07], ["In", 3.03, -2.99, 0.08], ["In", -3.03, 3.0, 0.06], ["In", 3.02, 0.06, -3.01], ["In", 3.04, 3.0, -0.06], ["In", -3.03, -0.07, -3.0], ["In", 3.03, -0.07, 3.0], ["In", -3.02, 0.07, 3.02]], "+1": [["As", -1.48, -1.59, 1.59], ["As", 1.48, -1.6, -1.6], ["As", -1.48, 1.6, -1.59], ["As", 1.48, 1.6, 1.6], ["Al", 0.04, -2.99, 3.0], ["Al", -0.04, -2.99, -3.0], ["Al", -0.02, 3.0, 3.01], ["Al", 0.02, 3.0, -3.01], ["In", -3.02, -2.99, -0.04], ["In", 3.01, 0.04, -3.01], ["In", -3.01, 0.04, 3.0], ["In", 3.02, -2.99, 0.04], ["In", 3.01, -0.02, 3.01], ["In", 3.02, 3.01, -0.04], ["In", -3.02, -0.02, -3.01], ["In", -3.02, 3.01, 0.03]], "0": [["As", 1.48, -1.66, -1.65], ["As", -1.5, -1.66, 1.64], ["As", -1.5, 1.65, -1.66], ["As", 1.5, 1.67, 1.66], ["In", 2.99, 0.01, -3.01], ["In", -3.01, 0.01, 2.99], ["In", 3.0, 0.0, 3.02], ["In", 3.0, -3.01, 0.01], ["In", 3.0, 3.01, -0.01], ["In", -3.0, 3.01, 0.0], ["In", -3.01, -3.01, -0.02], ["Al", 0.0, -3.02, 3.02], ["In", -3.01, 0.0, -3.03], ["Al", -0.02, -3.02, -3.04], ["Al", -0.01, 3.03, 3.02], ["Al", 0.0, 3.03, -3.03]]}}}, "notes": {"on all the methods": ["Charges from +2 to −4 were calculated, in a supercell of 48 atoms whose images lie 10.3 Å apart. There, at one mean-value k-point, away from Γ, VASP relaxed 50 defect structures with PBEsol, and then, with r²SCAN+rVV10, the best at each charge that the defect held. A relaxation stops, often at its first step in the second functional, once it is predicted to gain under 4 meV more in the first or 8 meV in the second (16 after its first step), and that gain is counted. One that runs out of steps may have up to 50 meV left. The size correction (after Kumagai and Oba) uses a static permittivity of 13.6. Of the structures in PBEsol, 12 began from random distortions, at charges of +2, +1 and 0. Where PBEsol left other forms near the best there, the lowest few were relaxed in r²SCAN+rVV10 too. Last, seven in PBEsol began from the best structure of a nearby charge. That stage found no clearly lower state that is counted.", "Only the nearest neighbours are listed, so longer bonds may be left out.", "Every value leaves out spin–orbit coupling, which in r²SCAN+rVV10 narrows the host's gap by 0.10 eV (14%).", "The host was relaxed with its symmetry kept. On a coarser k-mesh that both codes took, VASP's gap with the supercell's PAW files differs from our DFT code's in HSE06 by −0.013 eV (−1.3%), and in DD-RSH-CAM by −0.074 eV (−6.4%). The conduction-band bottom is set by our DFT code's gap, so depths below it from VASP's cells would change by as much against VASP's own.", "DD-RSH-CAM's share of exact exchange comes from the electronic permittivity in r²SCAN, and wasn't made self-consistent. Fitted to the screening in the random-phase approximation on r²SCAN's bands, its inverse range is 1.17 Å⁻¹.", "The search can still miss a lower structure. In 91 settled defects of a random sample, twelve further random starting structures at each charge that they held lowered the least energy at some Fermi level by over 0.1 eV in 11, in r²SCAN's first supercell. The median of those falls was 0.4 eV (17% of the gap), and the largest 1.9 eV. Counting unstable charges too, 27 of 424 states fell by over 0.1 eV. This record's values include no such further random structures.", "To scale any error here, 0.1 eV is 9.6% of this crystal's gap in HSE06. The tests and other runs of ours that the methods' notes cite mostly used earlier builds of the programs."], "on r²SCAN+rVV10": ["Aligned by the mean electrostatic potential, HSE06's valence-band top lies 0.17 eV below r²SCAN+rVV10's, and its conduction-band bottom 0.13 eV above r²SCAN+rVV10's, whose gap is 0.74 eV with the supercell's settings. Unless it is said below, a deep level stays put while those edges move, so its depth changes by that edge's shift.", "With r²SCAN+rVV10, VASP also relaxed the states that are stable or nearly so in a larger supercell, of 96 atoms whose images lie 14.6 Å apart, and corrected them likewise. That changed their energies by +0.01 eV at +2, −0.03 eV at +1 and −0.05 eV at 0. In that cell they and the perfect crystal were last relaxed with four k-points in place of one, which by itself changed their energies by up to 0.06 eV. The results include those changes, while the structures and the relaxation that follows a capture are the first cell's. Any other charge takes the change of the nearest one that was repeated. Counting from the valence-band top, the first cell alone gave (+2/+1) at 0.65 eV; (+1/0) at 1.02 eV.", "At a charge of +2, it has 4 As at 2.63 Å, where In had 4 As at 2.63 Å. At a charge of +1, with one unpaired electron and 79% of the atoms' spin on four As and one Sb, it has 4 As at 2.70 Å, where In had 4 As at 2.63 Å. At a charge of 0, it has 4 As at 2.78 Å, where In had 4 As at 2.63 Å.", "These energies put the crystal 8 meV per atom above its competing phases of other formulas, which is within the functional's error, so it is taken as level with them, which narrows the chemical potentials' range or fixes them.", "At a charge of +1 the defect can capture a hole from the valence-band top, which frees 0.61 eV. The atoms then move, by 2.2 amu^½ Å in mass-weighted distance, and give 0.16 eV to phonons, so the emission peaks at 0.45 eV. Of that relaxation, 0.03 eV is the correction for the cell's size, mostly for the ions' polarisation beyond it. The motion and its forces are only those within the cell. By the forces that set off that motion, the phonons' mean energy is 26 meV, and so the Huang–Rhys factor is 6.1. That makes the band 0.15 eV wide at half its height in the cold, and 0.22 eV at 300 K. The two states' parabolas cross 0.32 eV up, which is the classical barrier to capture without light. Any error in HSE06's gap passes into these energies. Stiff modes rule the phonons' mean energy, so the Huang–Rhys factor is a lower bound. In our tests of an earlier version of this method in GaN, emission peaks were 0.15 to 0.9 eV too low, or 4 to 26% of its gap.", "With the Fermi level at the valence-band top, the formation energy is 5.11 eV at a charge of −2, 7.30 eV at −3 and 9.39 eV at −4. By these runs those charges are never stable, and in a larger cell the defect may not keep them.", "With the Fermi level less than 0.03 eV above the valence-band top its energy is below zero, so it would form until it had pushed the Fermi level back.", "The chemical potentials rest on energies at 0 K in r²SCAN+rVV10, by our DFT code, of the elements, the host and any competing phases, each relaxed within its symmetry and searched for lower magnetic states in small cells. Those phases were picked from lists of known and predicted crystals by earlier calculations and learned potentials' estimates, so one may have been missed. Unmeasured cells that seem to be only the host with a little of the guest weren't counted.", "The formation energy depends only on the difference between the two chemical potentials, and other pairs may give the same."], "on HSE06": ["Our DFT code then relaxed the perfect cell and seven of the defect's structures in HSE06, on the same lattice but without dispersion forces. The perfect cell's atoms hardly moved. The valence-band top and the gap of 1.04 eV are HSE06's by our DFT code for the crystal's own cell, whose atoms were relaxed likewise, but on a k-mesh and with its symmetry kept. That hardly changed the gap.", "At each structure's end our DFT code searched for a lower electronic state, with the net spin free. The atoms were held in that search, so it can miss a state that is lower only once they have moved. For the states that count it found none more than 0.03 eV lower.", "With r²SCAN+rVV10, VASP also relaxed the states that are stable or nearly so in a larger supercell, of 96 atoms whose images lie 14.6 Å apart, and corrected them likewise. That changed their energies by +0.01 eV at +2, −0.03 eV at +1 and −0.05 eV at 0. In that cell they and the perfect crystal were last relaxed with four k-points in place of one, which by itself changed their energies by up to 0.06 eV. HSE06 wasn't run in that cell, and its energies at those charges are given the same changes. Any other charge takes the change of the nearest one that was repeated.", "As the Fermi level rises through the gap, the defect's charge goes from +2 to +1, then 0. (+2/+1) lies 0.73 eV above the valence-band top and 0.31 eV below the conduction-band bottom. (+1/0) isn't settled: at a charge of 0, a further electron may well be held like the one before it, but this method can't show by how much. It isn't known whether the defect can turn negative.", "Counting from the valence-band top, the study from r²SCAN+rVV10's energies, in the same gap, has (+2/+1) at 0.61 eV; (+1/0) at 1.00 eV.", "At a charge of +2, it has 4 As at 2.62 Å, where In had 4 As at 2.63 Å. At a charge of +1, with one unpaired electron and 67% of the atoms' spin on four As and one Sb, it has 4 As at 2.70 Å, where In had 4 As at 2.63 Å.", "The defect's own relaxation in HSE06 gained 0.01 eV at +2, 0.00 eV at +1, 0.00 eV at 0, 0.01 eV at −1, 0.01 eV at −2, 0.02 eV at −3 and 0.02 eV at −4.", "At a charge of +1 the defect can capture a hole from the valence-band top, which frees 0.73 eV. The atoms then move, by 2.1 amu^½ Å in mass-weighted distance, and give 0.20 eV to phonons, so the emission peaks at 0.53 eV. Of that relaxation, 0.04 eV is the correction for the cell's size, mostly for the ions' polarisation beyond it. The motion and its forces are only those within the cell. By the forces that set off that motion, the phonons' mean energy is 26 meV, and so the Huang–Rhys factor is 7.8. That makes the band 0.17 eV wide at half its height in the cold, and 0.25 eV at 300 K. The two states' parabolas cross 0.35 eV up, which is the classical barrier to capture without light. Any error in HSE06's gap passes into these energies. Stiff modes rule the phonons' mean energy, so the Huang–Rhys factor is a lower bound. This hybrid's light, as it's calculated here, wasn't checked against measurement.", "These further numbers aren't settled. By HSE06's own states, at +2, +1, 0, −1, −2, −3 and −4, (+1/0) lies 0.03 eV inside the conduction band."], "on DD-RSH-CAM": ["Our DFT code then relaxed the perfect cell and seven of the defect's structures in DD-RSH-CAM, on the same lattice but without dispersion forces. The perfect cell's atoms hardly moved. The valence-band top and the gap of 1.15 eV are DD-RSH-CAM's by our DFT code for the crystal's own cell, whose atoms were relaxed likewise, but on a k-mesh and with its symmetry kept. That hardly changed the gap. DD-RSH-CAM's share of exact exchange falls from 100% at short range to 9% at long range, which is the inverse of the crystal's electronic permittivity, and is half way between at 0.4 Å.", "At each structure's end our DFT code searched for a lower electronic state, with the net spin free. The atoms were held in that search, so it can miss a state that is lower only once they have moved. For the states that count it found none more than 0.03 eV lower.", "With r²SCAN+rVV10, VASP also relaxed the states that are stable or nearly so in a larger supercell, of 96 atoms whose images lie 14.6 Å apart, and corrected them likewise. That changed their energies by +0.01 eV at +2, −0.03 eV at +1 and −0.05 eV at 0. In that cell they and the perfect crystal were last relaxed with four k-points in place of one, which by itself changed their energies by up to 0.06 eV. DD-RSH-CAM wasn't run in that cell, and its energies at those charges are given the same changes. Any other charge takes the change of the nearest one that was repeated.", "As the Fermi level rises through the gap, the defect's charge goes from +2 to +1, then 0. (+2/+1) lies 0.78 eV above the valence-band top and 0.38 eV below the conduction-band bottom. (+1/0) lies 1.11 eV above the valence-band top and 0.04 eV below the conduction-band bottom. No negative state was found to be stable in the gap.", "Counting from the valence-band top, the study from r²SCAN+rVV10's energies, in HSE06's gap of 1.0 eV, has (+2/+1) at 0.61 eV; (+1/0) at 1.00 eV. That puts (+2/+1) 0.43 eV and (+1/0) 0.04 eV below HSE06's conduction-band bottom.", "At a charge of +2, it has 4 As at 2.62 Å, where In had 4 As at 2.63 Å. At a charge of +1, with one unpaired electron and 68% of the atoms' spin on four As and one Sb, it has 4 As at 2.70 Å, where In had 4 As at 2.63 Å. At a charge of 0, it has 4 As at 2.76 Å, where In had 4 As at 2.63 Å.", "The defect's own relaxation in DD-RSH-CAM gained 0.00 eV at +2, 0.00 eV at +1, 0.01 eV at 0, 0.01 eV at −1, 0.01 eV at −2, 0.02 eV at −3 and 0.01 eV at −4.", "At a charge of +1 the defect can capture a hole from the valence-band top, which frees 0.78 eV. The atoms then move, by 2.1 amu^½ Å in mass-weighted distance, and give 0.20 eV to phonons, so the emission peaks at 0.58 eV. Of that relaxation, 0.04 eV is the correction for the cell's size, mostly for the ions' polarisation beyond it. The motion and its forces are only those within the cell. By the forces that set off that motion, the phonons' mean energy is 25 meV, and so the Huang–Rhys factor is 7.7. That makes the band 0.17 eV wide at half its height in the cold, and 0.25 eV at 300 K. The two states' parabolas cross 0.43 eV up, which is the classical barrier to capture without light. Any error in DD-RSH-CAM's gap passes into these energies. Stiff modes rule the phonons' mean energy, so the Huang–Rhys factor is a lower bound. This hybrid's light, as it's calculated here, wasn't checked against measurement."]}, "run_times": ["HSE06 single point, with a search for lower states, in our DFT code, 2 runs (48 atoms): 138 to 292 s each on 8 vCPUs (AMD EPYC, Intel Xeon).", "HSE06 relaxation, with a search for lower states, in our DFT code, 8 runs (48 atoms): 60 to 767 s each on 8 vCPUs (AMD EPYC, Intel Xeon).", "HSE06 band edges of the host in our DFT code (8 atoms): 7 s on 16 vCPUs (AMD EPYC).", "HSE06 relaxation of the host's own cell in our DFT code (8 atoms): 22 s on 8 vCPUs (Intel Xeon).", "HSE06 band edges of the host in our DFT code (8 atoms): 18 s on 8 vCPUs (AMD EPYC).", "DD-RSH-CAM single point, with a search for lower states, in our DFT code, 2 runs (48 atoms): 179 to 180 s each on 8 vCPUs (AMD EPYC, Intel Xeon).", "DD-RSH-CAM relaxation, with a search for lower states, in our DFT code, 8 runs (48 atoms): 82 to 891 s each on 8 vCPUs (AMD EPYC, Intel Xeon).", "DD-RSH-CAM band edges of the host in our DFT code (8 atoms): 8 s on 16 vCPUs (AMD EPYC).", "DD-RSH-CAM relaxation of the host's own cell in our DFT code (8 atoms): 57 s on 8 vCPUs (Intel Xeon).", "DD-RSH-CAM band edges of the host in our DFT code (8 atoms): 63 s on 8 vCPUs (Intel Xeon).", "HSE06 single point of a reference in our DFT code, 2 runs (1 to 2 atoms): 15 to 18 s each on 8 vCPUs (AMD EPYC).", "r²SCAN+rVV10 single point, with a search for lower states, in our DFT code, 4 runs (48 atoms): 31 to 229 s each on 8 vCPUs (AMD EPYC, Intel Xeon).", "r²SCAN+rVV10 single point of a reference in our DFT code, 2 runs (1 to 2 atoms): 3 to 18 s each on 8 vCPUs (AMD EPYC, Intel Xeon).", "G₀W₀ of the host in our DFT code (8 atoms): 101 s on 16 vCPUs (Intel Xeon).", "G₀W₀ of a doped supercell in our DFT code, 2 runs (48 atoms): 168 to 177 s each on 16 vCPUs (Intel Xeon)."]}